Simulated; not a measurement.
{"formula": "C5H11MnNO6", "space_group": "Cc", "property": "orbital make-up of the electronic states", "method": {"name": "r²SCAN+U+rVV10 (U = 1.7 eV on Mn), with Löwdin's projections of the states", "program": "our DFT code", "known_error": "In our tests on eleven compounds of Cr to Ni, VASP's U, which acts on other orbitals than our DFT code's, gave the d states 1 to 9 points more of the valence edge, in one made the lowest empty state another band's, and moved the d states' centre up by up to 0.4 eV and the anion's p down by up to 0.6 in the five where those were compared, while another choice of orbitals often changes a share by 10 to 60% of itself."}, "notes": ["Our DFT code projects the states on free atoms' orbitals, made orthogonal by Löwdin's method, and our own script averages over energy, so counts and shares are approximate.", "A shell's centre is the mean energy of the middle 80% of its filled states, over all its element's atoms, and its marks are the means around their 10% and 90% points. Its count includes its share of the bonds, so a formally empty shell has one too.", "Energies are from the valence-band top, and states are counted down to −12 eV. A shell may have gaps between its marks, so its centre is a mean and needn't be a level. Weight in a distant band can pull a mark far out, and the centre too.", "The U lowers the filled states of the shell that it acts on and raises the empty ones, so these figures depend on its size.", "The shares of the highest filled and the lowest empty state are means over any states that are degenerate with them. Those within 0.3 eV can differ, since a flatter band nearby can outweigh that state.", "The rest of the states lies in shells that aren't named, such as most elements' outer s, or in no orbital, as between the atoms. Most metals' empty p shells aren't projected on, so their neighbours' counts and shares take in part of that weight.", "The remaining notes are on the crystal's structure and ground state.", "In our tests on oxides of divalent Mn or Ni, the gap in r²SCAN with a U was mostly too narrow, by up to 1.8 eV.", "r²SCAN+U+rVV10 can choose the wrong magnetic order, or give one to a crystal that really has none."], "caution": "Some of these results are doubtful; see the notes after them.", "values": {"filled_shells": {"N 2p": {"electrons_per_atom": 3.2, "centre_eV": -7.84, "lower_mark_eV": -10.0, "upper_mark_eV": -4.4}, "H 1s": {"electrons_per_atom": 0.6, "centre_eV": -6.45, "lower_mark_eV": -10.3, "upper_mark_eV": -2.7}, "Mn 3d": {"electrons_per_atom": 5.2, "centre_eV": -2.05, "lower_mark_eV": -4.6, "upper_mark_eV": -0.1}, "C 2p": {"electrons_per_atom": 2.4, "centre_eV": -6.61, "lower_mark_eV": -9.5, "upper_mark_eV": -4.8}, "O 2p": {"electrons_per_atom": 4.8, "centre_eV": -4.46, "lower_mark_eV": -8.4, "upper_mark_eV": -2.0}}, "shares_within_0.3_eV_of_the_valence_band_top_percent": {"Mn 3d": 55, "O 2p": 40, "H 1s": 1, "the rest": 4}, "shares_within_0.3_eV_of_the_conduction_band_bottom_percent": {"C 2p": 50, "O 2p": 31, "Mn 3d": 5, "H 1s": 3, "the rest": 11}, "shares_of_the_highest_filled_state_percent": {"Mn 3d": 53, "O 2p": 42, "H 1s": 1, "the rest": 3}, "shares_of_the_lowest_empty_state_percent": {"C 2p": 49, "O 2p": 30, "Mn 3d": 6, "H 1s": 2, "the rest": 13}}, "structure": {"cell": {"a": 14.338, "b": 8.313, "c": 8.728, "beta": 121.8}, "sites": [["N", "4a", 0.0039, 0.1976, 0.0073], ["H", "4a", 0.0116, 0.3926, 0.8612], ["H", "4a", 0.0631, 0.2072, 0.8339], ["H", "4a", 0.0535, 0.336, 0.5186], ["H", "4a", 0.114, 0.3622, 0.199], ["H", "4a", 0.1129, 0.1676, 0.2863], ["H", "4a", 0.1766, 0.1968, 0.1595], ["H", "4a", 0.2701, 0.0425, 1.0295], ["H", "4a", 0.2964, 0.4369, 0.4468], ["H", "4a", 0.4179, 0.2626, 0.2275], ["H", "4a", 0.4418, 0.2531, 0.5212], ["H", "4a", 0.4914, 0.4265, 0.49], ["Mn", "4a", 0.3025, 0.2514, 0.7679], ["C", "4a", 0.0544, 0.2031, 0.5201], ["C", "4a", 0.1094, 0.2331, 0.1755], ["C", "4a", 0.2655, 0.4752, 0.005], ["C", "4a", 0.3298, 0.0281, 0.514], ["C", "4a", 0.4984, 0.2368, 0.3451], ["O", "4a", 0.1448, 0.1317, 0.6037], ["O", "4a", 0.2515, 0.3331, 0.948], ["O", "4a", 0.2467, 0.4752, 0.622], ["O", "4a", 0.3572, 0.1644, 0.5899], ["O", "4a", 0.3663, 0.03, 0.9237], ["O", "4a", 0.4629, 0.3682, 0.9358]], "relaxed_in": "r²SCAN+U+rVV10 (U = 1.7 eV on Mn)", "starting_structure": "a measured one from the Crystallography Open Database"}, "ground_state": {"method": "r²SCAN+U+rVV10", "program": "our DFT code", "energy_above_hull_meV_per_atom": 120, "magnetic_order": "antiferromagnetic"}, "notes_on_the_results": {"notes": ["What a shell has below the lowest energy that is counted, as in the 2s bands of N, O and F, is left out, so its count can be short. That limit may run through a band here, so the marks and centres of H 1s may depend on it.", "The remaining notes are on the crystal's structure and ground state.", "In rougher runs, whose k-points may differ, another magnetic order has nearly the lowest one's energy, and a gap in r²SCAN+U+rVV10 that is about 0.4 eV narrower."]}, "run_times": {"this_property": ["Our DFT code, r²SCAN+U+rVV10 single point with density of states (48 atoms, 4×4×4 k-mesh, 8×8×8 k-mesh for the density of states, spin-polarised): 7.9 min on 16 vCPUs (AMD EPYC)."]}}